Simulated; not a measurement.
{"formula": "Mg2FeAsO6", "space_group": "R3", "property": "Bader charges", "method": {"name": "r²SCAN+U (U = 2.5 eV on Fe), with Bader's analysis of the density", "program": "our DFT code", "known_error": "In our tests on over 100 crystals, our DFT code's and VASP's mean charges of an element differed by 0.01 e in the median, and by about 0.3 e at most, in perchlorates, where our DFT code's match a calculation with all the electrons."}, "notes": ["A Bader charge is not an oxidation state: in a salt it's usually smaller, and in an alloy it also counts how the atoms share the space.", "Our own script averages the atoms' charges, and gives any maximum of the density on a bond between two like atoms of a non-metal or metalloid to those atoms.", "The remaining notes are on the crystal's structure and ground state.", "In our tests on oxides, the gap in r²SCAN with a U missed measured ones by 0.5 eV on average, and was about as often too wide as too narrow.", "r²SCAN+U can choose the wrong magnetic order, or give one to a crystal that really has none."], "structure": {"cell": {"a": 5.029, "c": 13.403}, "sites": [["Mg", "3a", 0, 0, 0], ["Mg", "3a", 0, 0, 0.493], ["Fe", "3a", 0, 0, 0.2126], ["As", "3a", 0, 0, 0.7026], ["O", "9b", 0.0042, 0.3775, 0.4366], ["O", "9b", 0.0551, 0.6867, 0.2775]], "relaxed_in": "r²SCAN+U (U = 2.5 eV on Fe)", "starting_structure": "a calculated one from the Alexandria database"}, "values": {"mean_charges_e": {"Mg": 1.76, "Fe": 1.93, "As": 2.85, "O": -1.38}, "mean_basin_volumes_Å3": {"Mg": 4.6, "Fe": 7.8, "As": 6.0, "O": 12.5}}, "ground_state": {"method": "r²SCAN+U", "program": "our DFT code", "energy_above_hull_meV_per_atom": 80, "magnetic_order": "antiferromagnetic"}, "run_times": {"this_property": ["Our DFT code, r²SCAN+U single point with Bader charges (20 atoms, 216 k-points, spin-polarised): 71 s on 16 vCPUs (AMD EPYC)."]}}